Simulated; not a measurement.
{"formula": "La2CuN2F2", "space_group": "I4/mmm", "property": "lattice thermal conductivity", "of": {"temperature_K": 600}, "method": {"name": "the phonons' Boltzmann equation with three-phonon, four-phonon and isotope scattering but none by electrons, and wave-like tunnelling between branches, on forces from r²SCAN", "program": "The DFT code, phono3py 4.13 and FourPhonon 1.3, with our own scripts for the force constants", "known_error": "In our test on six metals, against the lattice's part in published calculations that have the electrons' scattering, three came within 15% and three were about 2 to 4 times too high, and four carbides and nitrides that we checked for their high values were 4 to 9 times too high."}, "notes": ["The crystal is taken as perfectly ordered, and any mixing of its elements on one kind of site, as in a solid solution, would usually lower the conductivity, and greatly if their masses differ widely.", "The conductivity is a mean over directions, for the perfect lattice as it is at 0 K, whether or not that survives to this temperature.", "The force constants were fitted to the forces in 98 randomly displaced supercells, without the long-range forces of Born charges, which need a gap.", "In r²SCAN the crystal has no gap, or one of under 0.1 eV. Heat that electrons carry, which is most of a good metal's, is left out, and so is their scattering of phonons. In our test, InAs, InSb and black phosphorus, whose calculated gaps are under 0.1 eV, came within 13% of their measured conductivities. Cu, TiC and θ-TaN came within 15% of the lattice's part in published calculations that have that scattering, but W was 4 times as high. Al was about 2 to 3.5 times as high as published even without it. TiN, HfN, TaC and NbC, which were checked for their high values, were 4 to 9 times as high as published lattice parts.", "The strongest bonds set the cubic forces' share, which says little of a loosely held atom.", "The carriers' medians are weighted by the heat that each mode carries, and that of the free path needn't be the product of the other two. These medians follow whichever modes still carry the heat, so more scattering can raise them.", "Branches are counted from the lowest at each wavevector.", "The phonons' mesh has 1,690 wavevectors, and a listed mode's share of the heat is that of all its equivalent wavevectors together. The modes nearest Γ also stand for the longer waves that the mesh misses, so their shares, and those of the lowest frequencies, depend on the mesh. The four-phonon rates are sampled at random, so the lifetime and share of a mode that is scattered mostly that way can be far off.", "Tunnelling between branches is in the conductivity, and is left out of the shares of the heat and of the medians.", "The heat capacity and the diffusivity too are the vibrations' alone.", "The supercells' electrons are smeared by 0.2 eV, which weakens any anomaly that comes from the Fermi surface.", "Wavevectors q are in the reciprocal axes of the conventional cell."], "caution": "Some of these results are doubtful; see the notes after them.", "structure": {"cell": {"a": 4.007, "c": 13.002}, "sites": [["La", "4e", 0, 0, 0.3767], ["Cu", "2a", 0, 0, 0], ["N", "4c", 0, 0.5, 0], ["F", "4d", 0, 0.5, 0.25]], "relaxed_in": "r²SCAN", "starting_structure": "a calculated one from the Materials Project"}, "values": {"conductivity_W_per_m_K": 2.7, "conductivity_by_axis_W_per_m_K": {"a": 3.2, "b": 3.2, "c": 1.8}, "isotopically_pure_conductivity_W_per_m_K": 2.7, "conductivity_in_100_nm_grains_W_per_m_K": 2.3, "conductivity_by_axis_within_one_100_nm_grain_W_per_m_K": {"a": 2.7, "b": 2.7, "c": 1.5}, "frequency_below_which_heat_is_carried_in_100_nm_grains_cm-1": {"50%": 87, "90%": 268}, "percent_of_heat_by_the_lowest_three_branches_in_100_nm_grains": 56, "lattice_thermal_diffusivity_mm2_per_s": 1.0, "isochoric_heat_capacity_MJ_per_m3_K": 2.69, "heat_carriers": {"median_free_path_nm": 6.4, "median_speed_km_per_s": 2.8, "median_lifetime_ps": 2.6, "percent_of_heat_capacity_that_carries_half_the_heat": 1.6}, "frequency_below_which_heat_is_carried_cm-1": {"50%": 73, "90%": 248}, "percent_of_heat_by_frequency_cm-1": {"0 to 50": 34, "50 to 100": 30, "100 to 150": 12, "150 to 200": 7, "200 to 250": 8, "250 to 300": 2, "300 to 350": 1, "350 to 400": 2, "over 400": 5}, "percent_of_heat_by_branch": {"1": 18, "2": 25, "3": 20, "4": 4, "5": 7, "6": 2, "7 to 21": 24}, "modes_that_carry_the_most_heat": [{"branch": 2, "at": "q = (1/13, 0, 0)", "equivalent_wavevectors": 4, "frequency_cm-1": 22, "speed_km_per_s": 3.4, "lifetime_ps": 64, "percent_of_heat": 6.1}, {"branch": 1, "at": "q = (1/13, 0, 1/5)", "equivalent_wavevectors": 8, "frequency_cm-1": 26, "speed_km_per_s": 3.1, "lifetime_ps": 25, "percent_of_heat": 3.2}, {"branch": 3, "at": "q = (1/13, 0, 0)", "equivalent_wavevectors": 4, "frequency_cm-1": 37, "speed_km_per_s": 5.7, "lifetime_ps": 9.3, "percent_of_heat": 2.5}, {"branch": 3, "at": "q = (1/13, 0, 1/5)", "equivalent_wavevectors": 8, "frequency_cm-1": 44, "speed_km_per_s": 5.2, "lifetime_ps": 7.0, "percent_of_heat": 2.5}, {"branch": 3, "at": "q = (1/13, 1/13, 0)", "equivalent_wavevectors": 4, "frequency_cm-1": 55, "speed_km_per_s": 5.6, "lifetime_ps": 9.7, "percent_of_heat": 2.1}, {"branch": 2, "at": "q = (1/13, 0, 1/5)", "equivalent_wavevectors": 8, "frequency_cm-1": 27, "speed_km_per_s": 3.3, "lifetime_ps": 14, "percent_of_heat": 2.1}, {"branch": 3, "at": "q = (1/13, 1/13, 1/5)", "equivalent_wavevectors": 8, "frequency_cm-1": 58, "speed_km_per_s": 5.3, "lifetime_ps": 5.8, "percent_of_heat": 1.9}, {"branch": 3, "at": "q = (0, 0, 1/5)", "equivalent_wavevectors": 2, "frequency_cm-1": 29, "speed_km_per_s": 5.6, "lifetime_ps": 20, "percent_of_heat": 1.9}], "heat_capacity_weighted_anharmonic_linewidth_percent_of_frequency": 7.1, "cubic_forces_at_classical_thermal_displacements_percent_of_harmonic": 26, "four_phonon_percent_of_heat_carrying_phonons_scattering": 15, "tunnelling_percent_of_conductivity": 15}, "ground_state": {"method": "r²SCAN", "program": "dft", "energy_above_hull_meV_per_atom": 128, "magnetic_order": "none"}, "notes_on_the_results": {"notes": ["The conductivity would be 17% higher without four-phonon scattering, and unchanged in the relaxation-time approximation.", "Our own correction for the longest sound waves, which phono3py's mesh samples poorly, gives 9% of the conductivity.", "The grains' walls are taken to scatter every phonon. The conductivity in grains includes 0.40 W/(m K) of tunnelling, which was calculated again with the walls' scattering added to the modes' widths. The values by axis within one grain include tunnelling.", "Tunnelling isn't calculated again for the mean values without four-phonon scattering and with one isotope of each element, but is held at 0.40 W/(m K).", "By the fitted force constants, the lowest optical mode at Γ is 91 cm⁻¹, moving the atoms mostly perpendicular to c, with 100% of its kinetic energy on La; and the lowest mode of the waves that double the cell, at the zone-boundary point q = (0, 0, 1), is 57 cm⁻¹, moving the atoms mostly perpendicular to c, with 71% of its kinetic energy on La and 21% on Cu. A mode can be low because its atoms are heavy, so these shares needn't show which atom is held most loosely.", "At 600 K its phonons are strongly damped. Heat then also shifts their frequencies, which is left out, and can change the value by a third or more.", "A separate calculation of its harmonic spectrum, by frozen waves, found no imaginary mode at its own wavevectors."]}, "run_times": {"this_property": ["Drawing of randomly displaced supercells: 2 s on 4 vCPUs (AMD EPYC).", "r²SCAN single point, 102 runs: from 11 s (35 atoms, 36 k-points) to 75 s (35 atoms, 48 k-points) on 16 vCPUs, summing to 47 min.", "phono3py and FourPhonon, phonon Boltzmann transport with three-phonon scattering and randomly sampled four-phonon processes, after a fit of force constants to given forces (7 atoms, 1,690 three-phonon q-points): 4.9 min on 16 vCPUs (AMD EPYC).", "Together these used 14 vCPU-hours."]}}